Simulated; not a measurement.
{"formula": "Ni2PdCu9", "space_group": "P4/mmm", "property": "relaxed structure and formation energy", "method": {"name": "r²SCAN", "program": "dft", "known_error": "On alloys and other crystals with few anions or none in our tests, it missed measured formation enthalpies by 0.05 eV per atom and volumes by 1.5% on average. Its competing phases and elements may have used any of our builds. Put on one zero, their energies agreed within 0.13 meV per atom in nine of ten, but about one magnetic run in fifty ended in another state."}, "notes": ["A learned potential took the relaxation's first steps, and DFT finished it. No distortion of lower symmetry was looked for, except any that an order of spins or orbitals brings, so the crystal may be unstable against one.", "The hull is built from a list of measured and predicted phases of these elements, in the same method. Most of those were relaxed by a learned potential and then loosely by DFT, which in a few left the potential's cell as it was.", "In our tests the cohesive energies of 22 transition metals missed by 0.4 eV per atom on average, and a compound carries its elements' errors in proportion.", "The states at the Fermi level are averaged over about 0.1 eV.", "A label such as Cu1 counts that element's sites, in the structure's order.", "The formation energy is relative to ferromagnetic fcc Ni, fcc Pd (ferromagnetic in r²SCAN, unlike the real metal; the moments lower that metal by about 10 meV per Pd atom) and fcc Cu.", "Our list of phases has no other structure of this formula, so none was compared."], "values": {"formation_energy_eV_per_atom": -0.008, "energy_above_hull_meV_per_atom": 26, "cohesive_energy_eV_per_atom": 4.05, "band_gap_eV": 0.0, "states_at_fermi_level_per_eV_per_atom": 0.44, "unenhanced_sommerfeld_coefficient_mJ_per_K2_per_mol_of_atoms": 1.03, "density_g_per_cm3": 9.53, "volume_Å3_per_atom": 11.55, "magnetic_order": "none", "dimensions_of_bonding": 3, "is_polar": false, "nearest_neighbours_Å": {"Cu–Cu": 2.5, "Ni–Cu": 2.5, "Pd–Cu": 2.54}, "neighbours": {"Ni": "12 Cu (8 at 2.50 and 4 at 2.54 Å) [cuboctahedron]", "Pd": "12 Cu (4 at 2.54 and 8 at 2.61 Å) [cuboctahedron]", "Cu1": "4 Pd at 2.54 Å and 8 Cu at 2.61 Å [cuboctahedron]", "Cu2": "8 Cu (4 at 2.50 and 4 at 2.54 Å) and 4 Ni at 2.50 Å [cuboctahedron]", "Cu3": "8 Cu at 2.50 Å and 4 Ni at 2.54 Å [cuboctahedron]", "Cu4": "2 Ni at 2.50 Å, 8 Cu (2 at 2.50, 4 at 2.54 and 2 at 2.61 Å) and 2 Pd at 2.61 Å [cuboctahedron]"}, "shortest_distances_of_other_pairs_Å": {"Ni–Ni": 3.47, "Pd–Pd": 3.6, "Ni–Pd": 3.62}, "lowest_mixture_of_other_formulas": [{"formula": "PdCu8", "space_group": "I4/mmm", "share_of_atoms": 0.75, "formation_energy_eV_per_atom": -0.045, "structure_is_from": "Alexandria"}, {"formula": "Ni", "share_of_atoms": 0.167}, {"formula": "Cu", "share_of_atoms": 0.083}], "energy_above_that_mixture_meV_per_atom": 26}, "structure": {"cell": {"a": 3.598, "c": 10.708}, "sites": [["Ni", "2g", 0, 0, 0.3382], ["Pd", "1a", 0, 0, 0], ["Cu", "1c", 0.5, 0.5, 0], ["Cu", "2e", 0, 0.5, 0.5], ["Cu", "2h", 0.5, 0.5, 0.3383], ["Cu", "4i", 0, 0.5, 0.1764]], "relaxed_in": "r²SCAN", "before_relaxation": {"source": "a calculated one from the Alexandria database", "space_group": "P4/mmm", "cell": {"a": 3.642, "c": 10.863}, "sites": [["Ni", "2g", 0, 0, 0.3379], ["Pd", "1a", 0, 0, 0], ["Cu", "1c", 0.5, 0.5, 0], ["Cu", "2e", 0, 0.5, 0.5], ["Cu", "2h", 0.5, 0.5, 0.3381], ["Cu", "4i", 0, 0.5, 0.1759]]}}, "notes_on_the_results": {"notes": ["The relaxed crystal is itself among the listed phases, one from Alexandria.", "No lower state came from starting with parallel or opposed spins."]}, "run_times": {"relaxation_and_ground_state": ["The learned potential PET-OMat, first guess at the structure, which DFT may not use (12 atoms): 6 s on 4 vCPUs (AMD EPYC).", "r²SCAN single point, 7 runs (12 atoms): from 15 s (256 k-points, light settings) to 34 s (256 k-points, spin-polarised, light settings) on 4 vCPUs (AMD EPYC), summing to 2.7 min.", "r²SCAN single point, 4 runs (24 atoms, 128 k-points, spin-polarised, light settings): 13 to 27 s each on 16 vCPUs, summing to 80 s.", "r²SCAN relaxation (12 atoms, 256 k-points, 5 steps): 9 s on 16 vCPUs (AMD EPYC).", "r²SCAN single point with band energies (12 atoms, 324 k-points, bands at 170 k-points): 13 s on 16 vCPUs (AMD EPYC).", "Together these used 39 vCPU-minutes."]}}